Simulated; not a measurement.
{"formula": "In2IrO6", "space_group": "Pnnm", "property": "Mössbauer parameters", "of": {"nucleus": "193Ir"}, "method": {"name": "r²SCAN", "program": "dft", "known_error": "These runs use the DFT code's usual PAW data, as the ground state did."}, "notes": ["The hyperfine field rests on the calculated magnetic order, leaves out its orbital and dipolar parts, which can be as large, and isn't given as a value. It has hardly been tested at this nucleus, and may be several times off.", "Spin–orbit coupling is left out, which can move the gradients at and beside In and Ir. In our tests it moved some heavy elements' by next to nothing, and Bi's in Bi₂Se₃ by over half.", "The gradients are those of the magnetic state, whose order, uneven filling of the orbitals or slight distortion can give a site a gradient or an asymmetry that the structure's symmetry forbids.", "The gradient at Ir depends on how its open d shell is filled, which spin–orbit coupling, left out here, can change. In our tests on four salts of Fe with nearly degenerate d orbitals, the splittings were mostly 1.6 to 3 times too large.", "A range runs over a site's atoms, which the magnetic state makes differ.", "The remaining notes are on the crystal's structure and ground state.", "The magnetic orders were compared without spin–orbit coupling, which is strong on Ir, and can change which is lowest.", "r²SCAN can choose the wrong magnetic order, or give one to a crystal that really has none."], "caution": "The crystal's structure or ground state is in some doubt; see the notes after the results.", "values": {"sites": {"Ir": {"isomer_shift_mm_per_s": {"from": 0.9, "to": 0.92}, "quadrupole_splitting_mm_per_s": -3.39, "Vzz_1e21_V_per_m2": -21.9, "asymmetry": {"from": 0.08, "to": 0.14}, "Vzz_axis": "towards a neighbouring O", "contact_hyperfine_field_T": null}}}, "structure": {"cell": {"a": 5.049, "b": 5.38, "c": 8.784}, "sites": [["In", "4e", 0, 0, 0.2004], ["Ir", "2c", 0, 0.5, 0], ["O", "4g", 0.1915, 0.1994, 0], ["O", "8h", 0.2123, 0.6581, 0.1575]], "relaxed_in": "r²SCAN", "starting_structure": "a calculated one from the Alexandria database"}, "ground_state": {"method": "r²SCAN", "program": "dft", "energy_above_hull_meV_per_atom": 86, "magnetic_order": "antiferromagnetic"}, "notes_on_the_results": {"notes": ["The parameters are for atoms at rest. Velocities are for the γ ray of 73 keV. The splitting has the sign of eQVzz, for the ground level's tabulated quadrupole moment Q of +751 mb (Stone, IAEA, INDC(NDS)-0833, 2021).", "At Ir the calculation gives a contact hyperfine field of size 72.0 to 74.9 T.", "By Löwdin's projections in the DFT code, Ir's d orbitals hold 6.52 electrons, and dxy + dx²−y² − (dxz + dyz)/2 − dz² is +0.03, with z along the axis of Vzz. These counts move charge from anions to cations, so they compare only between sites with like neighbours, and to about 0.03 electron. A positive imbalance makes Vzz more positive, but uneven p orbitals, which aren't counted, often outweigh it.", "The isomer shift is against Ir metal, from the density at the nucleus by a straight line that is fitted to the measured shifts of 7 sites. So few sites make the known error itself unsure, and five of them are complex ions, which we calculated in salts of our own choice.", "The remaining notes are on the crystal's structure and ground state.", "Without a U, the gap in r²SCAN of a compound with moments on an open d shell can be several times too narrow."]}, "run_times": {"this_property": ["r²SCAN single point with electric field gradients (36 atoms, 90 k-points, spin-polarised): 33 s on 16 vCPUs (Intel Xeon).", "r²SCAN single point (36 atoms, 90 k-points, spin-polarised): 50 s on 16 vCPUs (AMD EPYC).", "Together these used 22 vCPU-minutes."]}}